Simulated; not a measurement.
{"step": "Al(CH3)3* → Al(CH3)2* + CH3*", "covered_by": "(Cp)*, 6 in the cell, or 3.7 a nm²", "abbreviations": {"Cp": "cyclopentadienyl, C5H5"}, "face": "NiAl(110)", "about": "Part of a network of reactions for the thermal atomic layer deposition of NiAl on itself. The slab was cut from the crystal at rev-vdW-DF2's lattice (a = 2.881 Å), and is 6.2 Å thick, with its lowest 50% of atoms held and Al and Ni outermost. In rev-vdW-DF2 it had the lowest surface energy of 8 endings of 5 low-index faces that aren't polar, each in its smallest cell, at chemical potentials midway between those of the film's equilibria with its two neighbouring solids. In rev-vdW-DF2's tests of this slab with Cl, CO and an adatom, a finer k-mesh than the energies' moved an energy of adsorption by up to 0.02 eV (1.2%), a wider cell (where the site was the same) by 0.01 eV (1.1%), and more held layers by 0.04 eV (2.9%), where the percentages are of those energies' mean size.", "method": "Plane-wave PAW DFT in our DFT code. rev-vdW-DF2 made the structures and vibrations, from starts that learned potentials proposed, and r²SCAN+rVV10, optB88-vdW and RPBE are single points on those structures. optB88-vdW is close kin to rev-vdW-DF2, so their agreement shows little. RPBE has no dispersion, so it binds large fragments too weakly, to the slab and to each other. A star marks what is adsorbed. Energies are electronic, with no zero-point energy unless they say so. PET-MAD ran with D3 dispersion. The slab is Al56Ni56, with its lowest 56 atoms held, in a cell of 1.64 nm² by 25 Å, with a dipole correction. Its k-mesh is 2×2 shifted for structures and 3×3 for energies, which are extrapolated from a Gaussian smearing of 0.2 eV. Each energy had a search for lower electronic states. rev-vdW-DF2's also tested for a magnet, and the other methods have spin only where it found one. In a bond or a structure the slab's atoms are marked (s) and the layer's (l), and z is from the slab's highest atom under the layer alone. Atoms count as bonded within 1.22 times the sum of their covalent radii plus 0.1 Å, and hollows of different stacking aren't told apart. Wavenumbers are with the slab held still, so by the reduced mass the stretch of a bond to one of its atoms is too low, by up to about half where that atom is much the lighter. The layer is held still too, so the stretch of a heavy atom's bond to one of its light atoms can be several times too low. The layer's copies are spectators, and whatever the equation names is added to them. Every structure has that same count, which stay whole on the slab but are arranged anew, and its energy is taken against the layer alone, as its own search arranged it, which needn't be the lowest way. What is added can squeeze the spectators into the rest of a small cell, which can cost more than on a wide face at this coverage. Only a metal atom that is added, bare or in a complex, may bond to spectators, and not if one of its ligands is their like. Any other bond to one counts as another species, and so as another step. Whether such a layer would form, or last at a process's temperature, isn't tested here. Each reactant and product is at its lowest found, in a cell of its own with the whole layer. But Al(CH3)3* was sought by landing the free molecule, so a lower form may lie behind a barrier. A path may pass through such a form, and the values still count from the given one.", "the_layer_alone_in_rev-vdW-DF2": {"copies_by_their_bonds": {"C to 1 Al (×2); C to 1 Ni": 3, "C to 1 Al; C to 1 Ni": 2, "C to 1 Al (×2); C to 1 Al and 1 Ni": 1}}, "search": "The learned potential PET-MAD began 18 scans and 40 guesses with the bonds half made, tried tops in 64 further arrangements of the spectators, and refined the lowest. DFT tried 2 of its lowest paths, and a lower one may exist. Moves between sites, of the spectators too, are taken to be faster than the step.", "known_errors": ["Against 15 barriers of small molecules on Ru, Rh, Ir and NiAl, derived from measurements (three are those of functionals that match molecular beams, one of them RPBE), the mean absolute error was 0.41 eV (46% of the mean size) in rev-vdW-DF2, 0.50 (55%) in r²SCAN+rVV10, 0.35 (39%) in optB88-vdW and 0.16 (18%) in RPBE. On average rev-vdW-DF2 put the 7 from the gas 0.56 eV (77%) too low, the 5 splittings on the surface 0.29 eV (31%) too low and the 3 recombinations 0.28 eV (22%) too high. In rev-vdW-DF2, 29 differences between them of over 0.2 eV (0.87 on average) were 58% off, and 86% had the right sign. So rev-vdW-DF2 missed our pass mark (0.2 eV and 25%, with differences under 50% off and 85% right in sign). RPBE met it. Trends between faces are barely tested. No measured case had a halogen, a precursor or a large ligand, or was on Mo or a silicide.", "In all 26 whole reactions that were checked against tabulated enthalpies (of metal halides, carbonyls and RuO₄), all four methods put the way from the gaseous precursor to the film too far uphill, by a mean 1.6 to 1.9 eV a molecule (47% to 57% of the mean size). Their spread doesn't show this error, and how it's shared among the steps is unknown.", "That check is of clean faces. Among spectators only two values were checked, water's binding among O on Ru and CO's barrier to burning among O on Rh (with 0.44 of a layer, against the measured 0.5), and the mean absolute error was 0.18 eV (20% of the mean size) in rev-vdW-DF2, 0.33 (37%) in r²SCAN+rVV10, 0.18 (21%) in optB88-vdW and 0.27 (30%) in RPBE. These are too few for a pass.", "A lower arrangement may exist. A fragment that is no step's reactant has seldom had such a start.", "Of 161 random states and tops on covered faces, a search twice as long from another seed found one lower by over 0.1 eV for 29 (18%), by 1.12 eV at most, and only a higher one for 25. It found one for 1 of the 2 that had none.", "In 14 random cases with no spin in the narrower cells, VASP's r²SCAN+rVV10 gave the saddles' heights over their two ends within 0.008 eV of this program's on average (1.0% of their mean size), and 0.04 eV at worst."], "outcome": "The top is a saddle that was converged on DFT's forces, with a negative curvature along its mode. DFT relaxations from its two sides gave the structures before and after it. Those could stop at 0.05 eV/Å, so either may be a shelf and no true minimum. The saddle's mode hardly changes the reacting Al–C distance, so it's mainly another motion, such as a turn, a slide or an approach to the slab.", "top_above_the_reactants_eV": {"covered": {"rev-vdW-DF2": 1.25, "r²SCAN+rVV10": 1.33, "optB88-vdW": 1.2, "RPBE": 1.83, "range": "0.63 eV, 45% of their mean size (0.13 eV without RPBE)"}, "clean": {"rev-vdW-DF2": 0.13, "r²SCAN+rVV10": 0.06, "optB88-vdW": 0.21, "RPBE": 0.19}}, "top_above_the_free_molecule_eV": {"covered": {"rev-vdW-DF2": 0.57, "r²SCAN+rVV10": 0.57, "optB88-vdW": 0.37, "RPBE": 1.96, "range": "1.59 eV, 183% of their mean size (0.20 eV without RPBE)", "signs": "agree"}, "clean": {"rev-vdW-DF2": -0.78, "r²SCAN+rVV10": -1.02, "optB88-vdW": -0.73, "RPBE": 0.24}}, "top_above_the_products_eV": {"covered": {"rev-vdW-DF2": 0.93, "r²SCAN+rVV10": 0.97, "optB88-vdW": 0.88, "RPBE": 0.85, "range": "0.12 eV, 13% of their mean size (0.09 eV without RPBE)"}, "clean": {"rev-vdW-DF2": 0.24, "r²SCAN+rVV10": 0.33, "optB88-vdW": 0.2, "RPBE": 0.27}}, "reaction_energy_eV": {"covered": {"rev-vdW-DF2": 0.32, "r²SCAN+rVV10": 0.35, "optB88-vdW": 0.32, "RPBE": 0.98, "range": "0.66 eV, 134% of their mean size (0.03 eV without RPBE)", "signs": "agree"}, "clean": {"rev-vdW-DF2": -0.11, "r²SCAN+rVV10": -0.26, "optB88-vdW": 0.0, "RPBE": -0.08}}, "rise_of_the_top_from_the_clean_face_eV": {"rev-vdW-DF2": 1.35, "r²SCAN+rVV10": 1.59, "optB88-vdW": 1.09, "RPBE": 1.72, "range": "0.63 eV, 44% of their mean size (0.50 eV without RPBE)", "signs": "agree"}, "rates": {"about": "By transition-state theory, at kT/h over the highest in free energy of the top and the two sides, with no tunnelling, diffusion or count of equivalent paths. Where two fragments meet, a constant is per site, and is to be multiplied by both coverages. The adsorbate's atoms vibrate harmonically on a rigid slab, with imaginary modes and those under 50 cm⁻¹ raised to that, which understates the entropy of what is loosely bound. They leave out the layer's own vibrations and the entropy of its arrangements.", "°C": [200, 300, 400], "forward": {"rev-vdW-DF2_zero_point_change_to_the_top_eV": 0.04, "rev-vdW-DF2_prefactor_over_the_top_at_300_°C_per_s": "2.2e+10", "log10_rate_constant_per_s": {"rev-vdW-DF2": [-3.4, -1.0, 0.6], "r²SCAN+rVV10": [-4.2, -1.7, 0.0], "optB88-vdW": [-2.8, -0.6, 1.0], "RPBE": [-9.5, -6.1, -3.7], "range": [6.7, 5.5, 4.7], "range_without_RPBE": [1.4, 1.1, 1.0]}}, "backward": {"rev-vdW-DF2_zero_point_change_to_the_top_eV": 0.03, "rev-vdW-DF2_prefactor_over_the_top_at_300_°C_per_s": "3.9e+11", "log10_rate_constant_per_s": {"rev-vdW-DF2": [1.3, 3.1, 4.3], "r²SCAN+rVV10": [0.9, 2.7, 4.0], "optB88-vdW": [1.9, 3.6, 4.7], "RPBE": [2.2, 3.8, 4.9], "range": [1.3, 1.1, 0.9], "range_without_RPBE": [1.0, 0.9, 0.7]}}, "from_the_gas": {"about": "Of an ideal gas that is trapped at every collision, and then either leaves or takes this step, on 15 sites a nm². It assumes a free way to where the path begins, which may be a ready hole in the layer, so the real chance may be orders of magnitude lower.", "collisions_per_site_and_s_at_10_Pa": [9500.0, 8600.0, 8000.0], "log10_chance_per_collision_if_the_way_in_is_free": {"rev-vdW-DF2": [-13.9, -12.7, -11.7], "r²SCAN+rVV10": [-13.9, -12.7, -11.7], "optB88-vdW": [-11.8, -10.9, -10.2], "RPBE": [-28.7, -24.9, -22.1], "range": [16.9, 14.0, 11.9], "range_without_RPBE": [2.1, 1.8, 1.5]}}}, "in_rev-vdW-DF2": {"apart": {"Al(CH3)3*": "it lies clear of the slab; Al to a spectator's C", "Al(CH3)2*": "Al to 1 Al and 1 Ni", "CH3*": "C to 1 Al"}, "along_the_path": {"before": {"eV_against_the_top_on_the_structures_mesh": -0.79, "parting_Al1–C6_Å": 2.01, "bonded": "it lies clear of the slab; Al to a spectator's C"}, "top": {"eV_against_the_top_on_the_structures_mesh": 0.0, "parting_Al1–C6_Å": 2.06, "bonded": "Al to 2 Al and 1 Ni"}, "after": {"eV_against_the_top_on_the_structures_mesh": -0.12, "parting_Al1–C6_Å": 3.1, "bonded": "Al to 1 Al and 2 Ni; C to 1 Al"}}, "at_the_top": {"bonds_to_the_slab_Å": {"Al1–Ni(s)": [2.68], "Al1–Al(s)": [2.86, 3.08]}, "own_bonds_Å": {"Al1–C2": 2.03, "Al1–C6": 2.06, "Al1–C10": 2.01}, "bader_charge_e": -0.13, "bader_charges_e": {"Al1": 2.09, "C2": -0.67, "C6": -0.75, "C10": -0.67}, "work_function_eV": {"the_layer_alone": 3.99, "with_it": 4.35}, "wavenumbers_cm-1": "57 98 117 137 139 150 187 216 251 268 313 331 468 506 541 561 613 616 663 688 705 1154 1168 1187 1377 1390 1396 1413 1416 1425 2898 2917 2922 2941 2982 2989 3010 3017 3038", "to_the_nearest_spectators_Å": ["H8–H(l) 2.11", "H13–H(l) 2.12", "C2–H(l) 2.42"], "structure_Å": "Al1 0.00 0.00 2.29; C2 -0.21 -1.87 3.04; H3 -1.05 -1.84 3.76; H4 0.71 -2.03 3.64; H5 -0.34 -2.75 2.41; C6 2.01 0.23 2.65; H7 1.88 0.90 3.53; H8 2.87 0.72 2.16; H9 2.40 -0.73 3.02; C10 -1.10 1.10 3.56; H11 -0.43 1.53 4.33; H12 -1.79 0.41 4.08; H13 -1.73 1.92 3.19; Al(s) 2.14 0.12 0.08; Al(s) -0.09 -1.57 -0.10; Ni(s) -0.17 0.89 -0.23; H(l) 4.50 -0.47 1.55; H(l) -2.24 3.79 2.31; H(l) -2.49 -2.08 2.28"}}, "notes": ["Al(CH3)3* is bound differently on the clean face (Al to 2 Al and 2 Ni; C to 1 Al), so the two faces' values are of unlike states.", "Some of the clean face's values are from a cell of another width.", "In RPBE the reactant lies above the free molecule at this structure, so barriers and rates from that state mean little there."], "doubts": ["Some of these results are doubtful; see the notes after them."], "notes_on_the_results": {"doubts": ["On PET-MAD 8 of 56 starts of Al(CH3)3* broke up, so it may split where it reaches the slab, as most of those starts put it in a ready hole in the layer. Its state is only the lowest that stayed whole.", "In rev-vdW-DF2 1 of 4 starts of Al(CH3)2* didn't stay as they were. The lowest of those bonded to a spectator, or changed or pushed off one, 0.49 eV below the given state, which may be short-lived.", "On a rigid slab the saddle has no imaginary mode, so its lowest one is left out of the rates."]}, "run_times": ["a search for a fragment's layers with the learned potential PET-MAD (212 atoms): 7,617 s on 16 vCPUs (AMD EPYC).", "anneals by molecular dynamics, and relaxations with a learned potential, and not DFT (172 atoms): 111 s on one shared H100.", "relaxations with a learned potential, and not DFT (172 atoms): 2 s on one shared H100.", "rev-vdW-DF2 relaxation of a slab in our DFT code, 4 runs (172 atoms): 369 to 647 s each on 16 vCPUs (AMD EPYC).", "rev-vdW-DF2 single point on a slab in our DFT code, with a search for lower electronic states, 3 runs (172 to 185 atoms): 143 to 1,173 s each on 16 vCPUs (AMD EPYC, Intel Xeon).", "a search for a fragment's poses with the learned potential PET-MAD (125 atoms): 1,481 s on 16 vCPUs (Intel Xeon).", "a search for a step's saddles with the learned potential PET-MAD, 2 runs (125 to 185 atoms): 1,194 to 5,579 s each on 16 vCPUs (AMD EPYC).", "a search for a fragment's poses among spectators with the learned potential PET-MAD (185 atoms): 3,626 s on 16 vCPUs (Intel Xeon).", "rev-vdW-DF2 search for a saddle and its ends in our DFT code, with the learned potential PET-MAD choosing the steps (185 atoms): 1,496 s on 16 vCPUs (AMD EPYC).", "r²SCAN+rVV10 single point on a slab in our DFT code, with a search for lower electronic states, 2 runs (172 to 185 atoms): 277 to 420 s each on 16 vCPUs (AMD EPYC).", "optB88-vdW single point on a slab in our DFT code, with a search for lower electronic states, 2 runs (172 to 185 atoms): 95 to 184 s each on 16 vCPUs (AMD EPYC, Intel Xeon).", "RPBE single point on a slab in our DFT code, with a search for lower electronic states, 2 runs (172 to 185 atoms): 63 to 163 s each on 16 vCPUs (AMD EPYC, Intel Xeon).", "rev-vdW-DF2 force constants of an adsorbate by finite differences in our DFT code, 3 runs (185 atoms): 628 to 2,078 s each on 16 vCPUs (AMD EPYC, Intel Xeon)."]}